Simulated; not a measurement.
{"formula": "Sr2MnTeO6", "space_group": "I4/m", "property": "band gap", "method": {"name": "HSE06, without phonons or spin–orbit coupling, but for the values that name the coupling", "program": "dft", "known_error": "In our tests on eight chalcogenides of divalent manganese, HSE06 missed the measured gap by 0.3 eV on average, and was about 1 eV too narrow in the one oxide."}, "notes": ["Whether the gap is direct is judged in the zone of the magnetic cell, which is twice as large as the crystal's primitive cell and folds its bands.", "That is with the moments along c, and is only an estimate, since a magnet's band edges may be other states in the two methods.", "The remaining notes are on the crystal's structure and ground state.", "r²SCAN+U can choose the wrong magnetic order, or give one to a crystal that really has none."], "values": {"band_gap_eV": 2.48, "gap_type": "direct", "least_direct_gap_eV": 2.48, "band_gap_with_spin_orbit_eV": 2.49, "sizes_of_the_largest_moments_within_atomic_spheres_μB": {"Mn": 4.19}}, "structure": {"cell": {"a": 5.651, "c": 8.146}, "sites": [["Sr", "4d", 0, 0.5, 0.25], ["Mn", "2a", 0, 0, 0], ["Te", "2b", 0, 0, 0.5], ["O", "4e", 0, 0, 0.2627], ["O", "8h", 0.2168, 0.3093, 0]], "relaxed_in": "r²SCAN+U (U = 1.7 eV on Mn)", "starting_structure": "a calculated one from the Open Quantum Materials Database"}, "ground_state": {"method": "r²SCAN+U", "program": "dft", "energy_above_hull_meV_per_atom": 0, "band_gap_eV": 1.69, "band_gap_with_spin_orbit_eV": 1.7, "magnetic_order": "antiferromagnetic"}, "notes_on_the_results": {"notes": ["The gap with spin–orbit coupling is HSE06's, plus the 0.01 eV that the coupling adds to the gap in r²SCAN+U on this structure."]}, "run_times": {"this_property": ["HSE06 single point (20 atoms, 32 k-points, spin-polarised): 24 s on 16 vCPUs (AMD EPYC)."]}}